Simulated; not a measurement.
{"formula": "C16H38N4O4", "space_group": "P-1", "property": "effective masses", "method": {"name": "r²SCAN+rVV10 without spin–orbit coupling or phonons, as the bare bands' conductivity masses, averaged over each edge's carriers at 300 K", "program": "The DFT code and BoltzTraP2 26.3.1"}, "notes": ["A carrier's mass is the harmonic mean over directions.", "The distance to the next band is the least at one k-point, among the states within 0.1 eV of the edge.", "A density-of-states mass gives the effective density of states at 300 K, and can lie under the conductivity mass where a band isn't parabolic.", "Values are capped at 50 mₑ. A heavier mass is only rough, and the interpolation's noise can make it far too light.", "Coordinates of k are in the reciprocal axes of the conventional cell.", "The remaining notes are on the crystal's structure and ground state.", "In a crystal of molecules, the gap in r²SCAN+rVV10 was typically 35 to 45% narrower than by G₀W₀ in our tests."], "caution": "Some of these results are doubtful; see the notes after them.", "values": {"electron_mass_mₑ": 2.9, "electron_masses_by_direction_mₑ": {"at 3° from a": 1.2, "at 23° from the normal to the ac plane": 8.3, "at 3° from [01−1]": 13}, "electron_density_of_states_mass_mₑ": 4.3, "effective_density_of_conduction_states_at_300_K_per_cm3": 2.2e+20, "conduction_bottom_at": "near k = (0, 0.17, 0.25)", "distance_to_the_next_conduction_band_eV": 0.16, "hole_mass_mₑ": 43, "hole_masses_by_direction_mₑ": {"at 4° from b": 18, "at 4° from [10−1]": "over 50", "at 23° from the normal to the bc plane": "over 50"}, "hole_density_of_states_mass_mₑ": 18, "effective_density_of_valence_states_at_300_K_per_cm3": 1.9e+21, "valence_top_at": "near k = (0.38, 0.33, −0.29)", "distance_to_the_next_valence_band_eV": 0.04}, "structure": {"cell": {"a": 5.107, "b": 7.286, "c": 13.186, "alpha": 97.2, "beta": 98.46, "gamma": 104.23}, "sites": [["C", "2i", 0.0155, 0.2451, 0.429], ["C", "2i", 0.0522, 0.299, 0.0798], ["C", "2i", 0.1162, 0.4535, 0.0125], ["C", "2i", 0.2222, 0.0507, 0.1707], ["C", "2i", 0.2864, 0.2073, 0.1047], ["C", "2i", 0.3678, 0.2829, 0.7143], ["C", "2i", 0.3942, 0.8039, 0.2612], ["C", "2i", 0.4557, 0.9575, 0.1931], ["H", "2i", 0.0027, 0.36, 0.1527], ["H", "2i", 0.0343, 0.9406, 0.1313], ["H", "2i", 0.134, 0.8127, 0.9596], ["H", "2i", 0.1424, 0.5542, 0.637], ["H", "2i", 0.1638, 0.3906, 0.9396], ["H", "2i", 0.205, 0.4582, 0.3598], ["H", "2i", 0.1778, 0.1117, 0.2444], ["H", "2i", 0.2226, 0.9567, 0.507], ["H", "2i", 0.1783, 0.1695, 0.6808], ["H", "2i", 0.2102, 0.6895, 0.2228], ["H", "2i", 0.304, 0.5644, 0.0511], ["H", "2i", 0.3373, 0.1475, 0.0318], ["H", "2i", 0.3973, 0.8031, 0.5624], ["H", "2i", 0.3329, 0.3615, 0.7852], ["H", "2i", 0.3484, 0.8667, 0.3342], ["H", "2i", 0.375, 0.3407, 0.5739], ["H", "2i", 0.3562, 0.9316, 0.7688], ["H", "2i", 0.4723, 0.3183, 0.1451], ["H", "2i", 0.4996, 0.8946, 0.1195], ["O", "2i", 0.2312, 0.1919, 0.4548], ["O", "2i", 0.419, 0.4176, 0.6441], ["N", "2i", 0.0187, 0.3865, 0.3729], ["N", "2i", 0.2196, 0.8393, 0.5419]], "relaxed_in": "r²SCAN+rVV10", "starting_structure": "a measured one from the Crystallography Open Database"}, "ground_state": {"method": "r²SCAN+rVV10", "program": "dft", "energy_above_hull_meV_per_atom": 55, "magnetic_order": "none"}, "notes_on_the_results": {"notes": ["Holes, whose edge lies at a point near k = (0.38, 0.33, −0.29): 18.3 mₑ at 4° from b, 94 at 4° from [10−1] and 200 at 23° from the normal to the bc plane, with a harmonic mean of 42.6. Their density-of-states mass, with all bands and valleys, is 18.1 mₑ. At the edge's own wavevector, the next band lies 0.15 eV lower. Among the states within 0.1 eV of the edge, that vertical distance falls to about 0.04 eV.", "HSE06 puts the conduction bottom at zone-boundary point k = (0, 0, 0.5), so the electrons' masses may differ from these.", "The remaining notes are on the crystal's structure and ground state.", "Its volume ends 9% smaller than in the measured structure from which it began. The calculation leaves out thermal and zero-point expansion."], "on_the_method": {"known_error": "We have no test on crystals of molecules or on bands as narrow as its holes', whose masses depend strongly on the functional, and whose real carriers often hop as small polarons."}}, "run_times": {"this_property": ["r²SCAN+rVV10 single point with band energies, 6 runs (62 atoms, 24 k-points): from 6 s (bands at 2 k-points) to 31 s (bands at 295 k-points) on 16 vCPUs (AMD EPYC), summing to 2.0 min.", "BoltzTraP2, band interpolation and Boltzmann transport (62 atoms, 8 bands, 438 irreducible k-points): 9 s on 4 vCPUs (AMD EPYC).", "Together these used 33 vCPU-minutes."]}}